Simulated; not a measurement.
{"formula": "Cr2AlC", "space_group": "R3m", "property": "Bader charges", "method": {"name": "r²SCAN, with Bader's analysis of the density", "program": "our DFT code", "known_error": "In our tests on over 100 crystals, our DFT code's and VASP's mean charges of an element differed by 0.01 e in the median, and by about 0.3 e at most, in perchlorates, where our DFT code's match a calculation with all the electrons."}, "notes": ["A Bader charge is not an oxidation state: in a salt it's usually smaller, and in an alloy it also counts how the atoms share the space.", "Our own script averages the atoms' charges, and gives any maximum of the density on a bond between two like atoms of a non-metal or metalloid to those atoms.", "Electrons between the atoms, as in an electride, count as an atom's unless the density has a maximum there.", "The remaining notes are on the crystal's structure and ground state.", "r²SCAN puts the magnetic metals Cr, Fe and Co too low in energy beside many of their compounds, so one that has been made can seem unstable, most of all where that element is among its competing phases.", "r²SCAN can give a metal moments that are too large, or that the real one lacks, and can choose the wrong order."], "caution": "The crystal's structure or ground state is in some doubt; see the notes after the results.", "structure": {"cell": {"a": 2.847, "c": 19.235}, "sites": [["Cr", "3a", 0, 0, 0], ["Cr", "3a", 0, 0, 0.2192], ["Al", "3a", 0, 0, 0.4424], ["C", "3a", 0, 0, 0.6099]], "relaxed_in": "r²SCAN", "starting_structure": "a calculated one from the Alexandria database"}, "values": {"mean_charges_e": {"Cr": 0.58, "Al": 0.37, "C": -1.53}, "mean_basin_volumes_Å3": {"Cr": 11.2, "Al": 13.2, "C": 9.4}}, "ground_state": {"method": "r²SCAN", "program": "our DFT code", "energy_above_hull_meV_per_atom": 18, "magnetic_order": "antiferromagnetic"}, "notes_on_the_results": {"notes": ["The remaining notes are on the crystal's structure and ground state.", "The crystal lies 18 meV per atom above another structure of this formula, one from the Materials Project in space group P6_3/mmc.", "In its magnetic order, a distortion strains the crystal by up to 0.8% and shifts atoms by up to 0.03 Å, which is averaged out in the structure that is given."]}, "run_times": {"this_property": ["Our DFT code, r²SCAN single point with Bader charges (8 atoms, 968 k-points, spin-polarised): 28 s on 16 vCPUs (AMD EPYC)."]}}